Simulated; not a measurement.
{"formula": "Ni2Ru4Pt3", "space_group": "C2/m", "property": "electric field gradients and quadrupole couplings", "method": {"name": "r²SCAN", "program": "our DFT code", "known_error": "These runs use's own PAW data, which differ from the ground state's."}, "notes": ["The gradients are for atoms at rest. Vzz is the tensor's principal value of largest size. A coupling is the size of eQVzz/h, for the isotope's tabulated quadrupole moment Q (Stone, IAEA, INDC(NDS)-0833, 2021). A site's number counts its element's sites in the structure's order.", "Spin–orbit coupling is left out, which can move the gradients at and beside Pt. In our tests it moved some heavy elements' by next to nothing, and Bi's in Bi₂Se₃ by over half."], "caution": "Some of these results are doubtful; see the notes after them.", "structure": {"cell": {"a": 11.223, "b": 3.761, "c": 6.027, "beta": 107.33}, "sites": [["Ni", "4i", 0.2242, 0, 0.336], ["Ru", "4i", 0.1216, 0, 0.6772], ["Ru", "4i", 0.3269, 0, 0.0087], ["Pt", "2a", 0, 0, 0], ["Pt", "4i", 0.4392, 0, 0.6625]], "relaxed_in": "r²SCAN", "starting_structure": "a calculated one from the Alexandria database"}, "values": {"sites": {"Ni": {"Vzz_1e21_V_per_m2": -1.92, "asymmetry": 0.59, "isotope": "61Ni", "quadrupole_coupling_size_MHz": 7.51, "highest_NQR_line_MHz": 3.97}, "Ru1": {"Vzz_1e21_V_per_m2": -1.6, "asymmetry": 0.77, "isotope": "101Ru", "quadrupole_coupling_size_MHz": 17.8, "highest_NQR_line_MHz": 4.89}, "Ru2": {"Vzz_1e21_V_per_m2": -1.26, "asymmetry": 0.13, "isotope": "101Ru", "quadrupole_coupling_size_MHz": 14.0, "highest_NQR_line_MHz": 4.17}, "Pt1": {"Vzz_1e21_V_per_m2": 4.69, "asymmetry": 0.38, "Vzz_axis": "at 16° to its shortest bond (to Ru)"}, "Pt2": {"Vzz_1e21_V_per_m2": -4.21, "asymmetry": 0.81, "Vzz_axis": "at 40° to its shortest bond (to Ni)"}}}, "ground_state": {"method": "r²SCAN", "program": "our DFT code", "energy_above_hull_meV_per_atom": 97, "magnetic_order": "none"}, "notes_on_the_results": {"notes": ["By Löwdin's projections in our DFT code, Pt1's d orbitals hold 8.91 electrons, and dxy + dx²−y² − (dxz + dyz)/2 − dz² is +0.11, with z along the axis of Vzz; Pt2's d orbitals hold 8.89 electrons, and dxy + dx²−y² − (dxz + dyz)/2 − dz² is 0.00, with z along the axis of Vzz. These counts move charge from anions to cations, so they compare only between sites with like neighbours, and to about 0.03 electron. A positive imbalance makes Vzz more positive, but uneven p orbitals, which aren't counted, often outweigh it.", "The gradient at Pt1 and Pt2 is what is left of large parts that cancel.", "The gradient at Ni is less sure than the known error says. In our repeats of gradients over 0.3 × 10²¹ V/m² that passed our other checks, our DFT code's and VASP's sizes differed by over a quarter at 17 of 48 sites of Ni, against 4% of the sites of most other elements.", "At Ni, Ru1 and Ru2, a coarser mesh of k-points may change the gradient by up to a quarter, or by 0.04 × 10²¹ V/m² where it is small.", "We haven't compared a gradient at Pt1 and Pt2 with measurement, so the known error doesn't cover it.", "Where the asymmetry is near 1, Vzz's sign and axis say little."]}, "run_times": {"this_property": ["Our DFT code, r²SCAN single point with electric field gradients (9 atoms, 3,402 k-points): 34 s on 16 vCPUs (Intel Xeon).", "Our DFT code, r²SCAN single point with electric field gradients on a coarser k-mesh as a check (9 atoms, 1,617 k-points): 67 s on 4 vCPUs (Intel Xeon).", "Our DFT code, r²SCAN single point (9 atoms, 784 k-points): 15 s on 16 vCPUs (AMD EPYC).", "Together these used 18 vCPU-minutes."]}}